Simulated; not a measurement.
{"formula": "C9H13ClN2O2", "space_group": "P-1", "property": "effective masses", "method": {"name": "r²SCAN+rVV10 without spin–orbit coupling or phonons, as the bare bands' conductivity masses, averaged over each edge's carriers at 300 K", "program": "The DFT code and BoltzTraP2 26.3.1"}, "notes": ["A carrier's mass is the harmonic mean over directions.", "The distance to the next band is the least at one k-point, among the states within 0.1 eV of the edge.", "A density-of-states mass gives the effective density of states at 300 K, and can lie under the conductivity mass where a band isn't parabolic.", "Values are capped at 50 mₑ. A heavier mass is only rough, and the interpolation's noise can make it far too light.", "Coordinates of k are in the reciprocal axes of the conventional cell."], "caution": "The crystal's structure or ground state is in some doubt; see the notes after the results.", "values": {"electron_mass_mₑ": 9.4, "electron_masses_by_direction_mₑ": {"along a": 3.2, "at 10° from c": "over 50", "normal to the ac plane": "over 50"}, "electron_density_of_states_mass_mₑ": 11, "effective_density_of_conduction_states_at_300_K_per_cm3": 9.8e+20, "conduction_bottom_at": "zone-boundary point k = (0.5, −0.5, 0)", "distance_to_the_next_conduction_band_eV": 0.03, "hole_mass_mₑ": 15, "hole_masses_by_direction_mₑ": {"along a": 5.6, "at 11° from the normal to the ab plane": "over 50", "at 6° from the normal to the ac plane": "over 50"}, "hole_density_of_states_mass_mₑ": 11, "effective_density_of_valence_states_at_300_K_per_cm3": 9e+20, "valence_top_at": "zone-boundary point k = (0, 0.5, −0.5)", "distance_to_the_next_valence_band_eV": 0.22}, "structure": {"cell": {"a": 6.57, "b": 8.468, "c": 9.714, "alpha": 104.99, "beta": 100.01, "gamma": 99.15}, "sites": [["C", "2i", 0.1243, 0.2777, 0.274], ["C", "2i", 0.1532, 0.2254, 0.3975], ["C", "2i", 0.1658, 0.4471, 0.2816], ["C", "2i", 0.2255, 0.3462, 0.5353], ["C", "2i", 0.2401, 0.5725, 0.4152], ["C", "2i", 0.254, 0.3031, 0.6672], ["C", "2i", 0.2704, 0.5189, 0.544], ["C", "2i", 0.3221, 0.4243, 0.8], ["C", "2i", 0.3672, 0.5916, 0.8027], ["H", "2i", 0.0663, 0.1866, 0.1673], ["H", "2i", 0.1204, 0.0936, 0.3905], ["H", "2i", 0.1445, 0.1204, 0.9343], ["H", "2i", 0.1382, 0.4837, 0.1819], ["H", "2i", 0.2214, 0.1718, 0.6617], ["H", "2i", 0.2432, 0.7653, 0.3263], ["H", "2i", 0.2488, -0.0008, 0.0045], ["H", "2i", 0.3191, 0.8294, 0.5163], ["H", "2i", 0.34, 0.3924, 0.9017], ["H", "2i", 0.3564, 0.0063, 0.8053], ["H", "2i", 0.38, 0.7618, 0.6906], ["H", "2i", 0.4246, 0.6949, 0.9023], ["H", "2i", 0.431, 0.9766, 0.2422], ["O", "2i", 0.2787, 0.0844, 0.9549], ["O", "2i", 0.4209, 0.9637, 0.7212], ["N", "2i", 0.283, 0.7361, 0.4211], ["N", "2i", 0.3418, 0.633, 0.679], ["Cl", "2i", 0.147, 0.8072, 0.1055]], "relaxed_in": "r²SCAN+rVV10", "starting_structure": "a measured one from the Crystallography Open Database"}, "ground_state": {"method": "r²SCAN+rVV10", "program": "dft", "energy_above_hull_meV_per_atom": 134, "magnetic_order": "none"}, "notes_on_the_results": {"notes": ["Electrons, whose edge lies at the zone-boundary point k = (0.5, −0.5, 0): 3.22 mₑ along a, 160 at 10° from c and 1400 normal to the ac plane, with a harmonic mean of 9.43. Their density-of-states mass, with all bands and valleys, is 11.5 mₑ. At the edge's own wavevector, the next band lies 0.09 eV higher. Among the states within 0.1 eV of the edge, that vertical distance falls to about 0.03 eV.", "Holes, whose edge lies at the zone-boundary point k = (0, 0.5, −0.5): 5.60 mₑ along a, 75 at 11° from the normal to the ab plane and 360 at 6° from the normal to the ac plane, with a harmonic mean of 15.4. Their density-of-states mass, with all bands and valleys, is 10.8 mₑ. At the edge's own wavevector, the next band lies 0.48 eV lower. Among the states within 0.1 eV of the edge, that vertical distance falls to about 0.22 eV.", "The remaining notes are on the crystal's structure and ground state.", "Its volume ends 5% smaller than in the measured structure from which it began. The calculation leaves out thermal and zero-point expansion.", "In our tests on crystals of molecules, so narrow a gap in r²SCAN+rVV10 was typically 25 to 40% narrower than HSE06's, which may itself be too narrow."], "on_the_method": {"known_error": "We have no test on crystals of molecules or on bands as narrow as its electrons' and holes', whose masses depend strongly on the functional, and whose real carriers often hop as small polarons."}}, "run_times": {"this_property": ["r²SCAN+rVV10 single point with band energies, 5 runs (54 atoms, 24 k-points): from 8 s (bands at 1 k-point) to 72 s (bands at 320 k-points) on 16 vCPUs, summing to 3.1 min.", "BoltzTraP2, band interpolation and Boltzmann transport (54 atoms, 4 bands, 287 irreducible k-points): 3 s on 4 vCPUs (AMD EPYC).", "Together these used 49 vCPU-minutes."]}}